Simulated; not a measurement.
{"formula": "CoSn4", "space_group": "P3_121", "property": "plasma frequency and Fermi velocity", "method": {"name": "r²SCAN", "program": "The DFT code and BoltzTraP2 26.3.1", "known_error": "In our tests on 28 metals, its plasma frequencies missed the measured ones by 13% in the median and were mostly too high, most of all in the magnets Fe and FeSn, at 1.7 and 2.6 times the measured."}, "notes": ["BoltzTraP2 interpolated the bands from 553 irreducible k-points. The sums over the Fermi surface are at 300 K, without spin–orbit coupling. The plasma frequency is Drude's, unscreened. All electrons are taken to have one mean free path λ, which isn't calculated. Correlations that make electrons heavier are left out.", "The remaining notes are on the crystal's structure and ground state.", "r²SCAN puts the magnetic metals Cr, Fe and Co too low in energy beside many of their compounds, so one that has been made can seem unstable, most of all where that element is among its competing phases. r²SCAN puts grey tin, the reference for Sn, about 0.1 eV per atom too far below white tin, the metal (against the real difference in Mehl et al., arXiv:2010.07168). So a metal's formation energy can be about 0.1 eV too high for each Sn atom, as our fit to measured intermetallics also finds, with a wide scatter. That changes its energy above the hull only where elemental Sn is a competing phase."], "caution": "The crystal's structure or ground state is in some doubt; see the notes after the results.", "structure": {"cell": {"a": 6.728, "c": 8.508}, "sites": [["Co", "3a", 0.3123, 0, "1/3"], ["Sn", "3b", 0.0812, 0, "5/6"], ["Sn", "3b", 0.6311, 0, "5/6"], ["Sn", "6c", 0.2453, 0.5021, 0.9232]], "relaxed_in": "r²SCAN", "starting_structure": "a guess, made by putting other elements into another crystal's structure, and relaxing or resizing it with learned potentials"}, "values": {"plasma_frequency_eV": 1.87, "rms_fermi_velocity_1e5_m_per_s": 2.83, "resistivity_times_mean_free_path_1e-16_ohm_m2": 44.8, "lowest_plasma_frequency_eV": 1.41, "highest_plasma_frequency_eV": 2.56, "resistivity_times_mean_free_path_along_best_axis_1e-16_ohm_m2": 25.9, "resistivity_times_mean_free_path_along_worst_axis_1e-16_ohm_m2": 70.4}, "ground_state": {"method": "r²SCAN", "program": "dft", "energy_above_hull_meV_per_atom": 105, "magnetic_order": "none"}, "notes_on_the_results": {"notes": ["The plasma frequency is 1.41 eV in the ab plane and 2.56 along c, with a root mean square of 1.87. On their own k-mesh, these sums have 0.37 states per eV and atom at the Fermi level.", "The resistivity times λ is 70.4 × 10⁻¹⁶ Ω m² in the ab plane and 25.9 along c, with a harmonic mean of 44.8.", "The remaining notes are on the crystal's structure and ground state.", "Another structure of this formula, one built by analogy with a form of RhSn₄, in space group I4_1/acd, lies 18 meV per atom below the crystal."]}, "run_times": {"this_property": ["r²SCAN single point with band energies, 7 runs (15 atoms, 144 k-points): from 17 s (bands at 38 k-points) to 78 s (bands at 320 k-points) on 16 vCPUs (AMD EPYC), summing to 6.0 min.", "BoltzTraP2, band interpolation and Boltzmann transport, 4 runs (15 atoms, 7 bands): from 2 s (38 irreducible k-points) to 4 s (553 irreducible k-points) on 4 vCPUs (Intel Xeon), summing to 11 s.", "Together these used 96 vCPU-minutes."]}}